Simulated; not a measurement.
{"formula": "Sr6ZnTc2O12", "space_group": "C2/m", "property": "refractive index and optical absorption", "method": {"name": "r²SCAN by independent particles, moved to HSE06's gap, without excitons, local fields, phonons or spin–orbit coupling", "program": "dft", "known_error": "We have no test on magnets, and in our tests on 54 other crystals with direct gaps over 1.2 eV, it missed the refractive index measured below the gap by 3% on average."}, "notes": ["The onsets share the error of HSE06's gap. In our one test on a magnet of a 4d or 5d metal HSE06's gap was about 2 eV wider than the measured one, and in 44 magnetic insulators of 3d metals it missed by 0.7 eV on average.", "The remaining notes are on the crystal's structure and ground state.", "r²SCAN can choose the wrong magnetic order, or give one to a crystal that really has none."], "caution": "Some of these results are doubtful; see the notes after them.", "structure": {"cell": {"a": 16.614, "b": 5.532, "c": 6.925, "beta": 113.55}, "sites": [["Sr", "4i", 0.1109, 0, 0.7069], ["Sr", "4i", 0.2071, 0, 0.2951], ["Sr", "4i", 0.4514, 0, 0.7116], ["Zn", "2a", 0, 0, 0], ["Tc", "4i", 0.3325, 0, 0.0013], ["O", "4e", 0.25, 0.25, 0], ["O", "4i", 0.0561, 0, 0.3322], ["O", "4i", 0.2798, 0, 0.6822], ["O", "4i", 0.3855, 0, 0.3175], ["O", "8j", 0.0877, 0.2596, 0.0007]], "relaxed_in": "r²SCAN", "starting_structure": "a guess, made by putting other elements into another crystal's structure, and relaxing or resizing it with learned potentials"}, "values": {"refractive_index_at_long_wavelengths": 2.56, "electronic_permittivity": 6.82, "refractive_index_at_589_nm": 1.93, "refractive_index_at_589_nm_by_polarisation": {"at 45° from a": 1.27, "perpendicular to the ab plane": 2.21, "at 45° from b": 2.36}, "birefringence_at_long_wavelengths": 1.123, "birefringence_at_589_nm": 1.09, "abbe_number": null, "onset_of_direct_absorption_at_1_per_μm_eV": 1.65, "onset_above_band_gap_eV": 0.18, "onset_of_direct_absorption_at_10_per_μm_eV": 1.72, "direct_absorption_at_589_nm_per_μm": 38, "efficiency_of_an_ideal_solar_cell_0.5_μm_thick_by_direct_absorption_percent": 25.3}, "ground_state": {"method": "r²SCAN", "program": "dft", "energy_above_hull_meV_per_atom": 0, "magnetic_order": "antiferromagnetic"}, "notes_on_the_results": {"notes": ["Every transition is moved up by 1.15 eV, which makes the least direct gap 1.52 eV, as in HSE06. The band gap in HSE06 is 1.47 eV, and without phonons nothing is absorbed between the two. The calculated cell, of 42 atoms, is nearly 6 copies of a smaller one, whose bands it folds together, so the least direct gap here may be an indirect gap of that smaller cell.", "The transition across r²SCAN's least direct gap is forbidden or nearly so: its Kane energy 2|p|²/m is under 0.01 eV. No transition at that point up to 3.0 eV higher has a mean Kane energy of 1 eV.", "Some polarisation reaches 1 per μm at 1.64 eV, and at 1.72 eV all of them do, a spread of 0.08 eV. The first polarisation lies at 34° from b and the last at 58° from b, 79° apart.", "Up to 9 eV, the mean ε₂, smoothed by 0.1 eV, has 6 peaks, of which the lowest in energy and the most prominent are 18 at 1.8 eV, 2.8 at 3.1 eV, 3.6 at 4.5 eV and 4.3 at 8.7 eV.", "Light of 589 nm lies above the direct gap, so the index there is the real part of a complex one, which we haven't tested and which can change fast with the wavelength. The mean index doesn't rise from 656 nm to 486, where it is 3.03 and 1.76, so it has no Abbe number.", "The mean indices, the absorption, its onsets and the efficiency are from n and k averaged over the three principal polarisations, whose permittivities are the eigenvalues of the complex tensor. The electronic permittivity is the mean of those eigenvalues in the static limit, and so needn't be the mean index squared. At 589 nm the three polarisations have indices of 1.29, 2.21 and 2.30, and coefficients 4πk/λ of 111, 0.04 and 3.3 per μm. The principal polarisations aren't all linear here, so their indices differ from those of linear ones, which give the birefringence. The onsets that are given for single polarisations are for linear ones, which needn't be these. Where the polarisations differ much, a real film or powder can be far from their mean, depending on its grains' size and orientation. For the first polarisation, ε₁ is negative, and a flat face would reflect 84% of the light, so the coefficient says how fast light dies away inside the crystal, and not how much of a beam is absorbed. Strong transitions at lower photon energies push at least one polarisation's ε₁ near or below zero there. Local fields and those transitions' lifetimes would move and weaken that resonance, so the values at this wavelength are only rough.", "Sunlight (AM1.5G) offers 30.1 mA/cm² above the band gap of 1.47 eV, of which a film 500 nm thick on a mirror, with no reflection at its front, absorbs 23.6. With only the radiative loss of a perfect absorber with that gap, a film's efficiency would be 25.3%. That is as uncertain as the absorption near the edge.", "At photon energies where a polarisation has a negative ε₁ and an ε₂ under 0.05, it reflects light and hardly absorbs it, so its k counts as zero in the absorption, the onsets and the efficiency. That holds for a uniform film, and for these smeared lines, which have no far tails. Lines with tails could absorb much of that light, and so could a film of very fine grains, unless all three ε₁ are negative. Counting that k would raise the efficiency from 25.3 to 26.7%. Part of the solar current comes from photon energies at which a polarisation has a negative ε₁, and a flat face would reflect over 90% of its light. Leaving those k out would lower the efficiency from 25.3 to 22.8%.", "The shift exceeds the gap that it corrects, so the strength of the absorption near the edge is uncertain. Where that absorption is strong, the index is uncertain too, even at long wavelengths. In a magnet one shift for all transitions is crude, and those within an ion's own shell, which colour many such crystals, are missing. Its magnetic order, with its orbitals, has less symmetry than the given structure, and so adds to any difference between polarisations. Domains, or warmth, would average that part out.", "HSE06 can hold up moments and open a false gap in a compound of a 4d or 5d metal that is really a metal, as many ruthenates and molybdates are.", "The remaining notes are on the crystal's structure and ground state.", "In its magnetic order, a distortion strains the crystal by up to 1.0% and shifts atoms by up to 0.02 Å, which is averaged out in the structure that is given.", "Without a U, the gap in r²SCAN of a compound with moments on an open d shell can be several times too narrow."]}, "run_times": {"this_property": ["HSE06 single point with band energies, 2 runs (42 atoms, 18 k-points, bands at 8 k-points, spin-polarised): 58 s to 7.9 min each on 32 vCPUs (AMD EPYC).", "PBEsol+U single point, 6 runs (42 atoms, 8 k-points, spin-polarised): 22 to 33 s each on 4 vCPUs (AMD EPYC), summing to 2.9 min.", "PBEsol+U search for the lowest filling of the orbitals (42 atoms, 8 k-points, spin-polarised, light settings): 2.5 min on 16 vCPUs (AMD EPYC).", "r²SCAN single point with independent-particle optics (42 atoms, 100 k-points, 379 bands, k·p interpolation between the k-points, spin-polarised): 5.2 min on 16 vCPUs (AMD EPYC).", "r²SCAN single point with independent-particle optics (42 atoms, 100 k-points, 1 k-point for the optics, 128 empty bands, spin-polarised): 1.9 min on 16 vCPUs (AMD EPYC).", "Together these used 7.5 vCPU-hours."]}}